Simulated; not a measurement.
{"formula": "RbNa2BO3", "space_group": "Pmmn", "property": "point defect", "of": {"defect": "Pr on Na's site"}, "method": {"name": "HSE06 supercell at one k-point, with the atoms held where r²SCAN left them after a search in PBEsol, and corrected for its size, with the 4f electrons of Pr held in the core, as many as Pr³⁺ has, with a higher spin's energy counted from its closed shell's by a second code", "program": "VASP 6.6.1, with our DFT code for the band gap and the permittivities, our DFT code for the energy of a higher spin against its closed shell, and pydefect 0.10.1 for the correction", "known_error": "This sort of defect wasn't checked systematically, but donors' levels deeper than 0.1 eV were 0.3 eV from measured ones on average, and anion vacancies' 0.5 eV; any level at which the 4f shell of Pr gains or loses an electron is missing, and so is any charge that needs one. None of those checks against measurement had a state whose energy was counted from its closed shell's by a second code, as one is here."}, "notes": ["Charges from +2 to 0 were calculated, in a supercell of 56 atoms whose images lie 10.0 Å apart. There, at one mean-value k-point, away from Γ, VASP relaxed eleven defect structures with PBEsol, and then, with r²SCAN, the best at each charge that the defect held. A relaxation stops, often at its first step in the second functional, once it is predicted to gain under 4 meV more in the first or 8 meV in the second, and that gain is counted. One that runs out of steps may have up to 50 meV left. The size correction (after Kumagai and Oba) uses a static permittivity of 6.0 to 7.1 by axis.", "The remaining notes are on the crystal's structure and ground state.", "The gap in r²SCAN is typically 20 to 30% too narrow, by our tests."], "caution": "Some of these results are doubtful; see the notes after them.", "values": {"host_band_gap_eV": 4.85, "stable_charges": [2, 1, 0], "further_charges_may_be_stable": true, "transition_levels": [{"charges": "+2/+1", "above_valence_band_eV": 3.66, "below_conduction_band_eV": 1.19}, {"charges": "+1/0", "above_valence_band_eV": 4.62, "below_conduction_band_eV": 0.24}]}, "structure": {"origin_choice": 2, "cell": {"a": 5.668, "b": 6.084, "c": 5.526}, "sites": [["Rb", "2a", 0.25, 0.25, 0.1104], ["Na", "4e", 0.25, 0.5187, 0.6343], ["B", "2b", 0.25, 0.75, 0.2133], ["O", "2b", 0.25, 0.75, 0.9639], ["O", "4f", 0.5398, 0.25, 0.655]], "relaxed_in": "r²SCAN", "starting_structure": "a measured one from the Crystallography Open Database"}, "ground_state": {"method": "r²SCAN", "program": "our DFT code", "energy_above_hull_meV_per_atom": 0, "magnetic_order": "none"}, "notes_on_the_results": {"notes": ["VASP then ran HSE06 on three of the defect's structures and on the perfect cell, with the atoms held. Those are the states that were stable in r²SCAN or might become so, and the hybrid hasn't tested any other charge. The valence-band top is the perfect cell's highest level, moved by r²SCAN's step from its k-point to the true top, and the gap of 4.9 eV is HSE06's by our DFT code.", "As the Fermi level rises through the gap, the defect's charge goes from +2 to +1, then 0. (+2/+1) lies 3.66 eV above the valence-band top and 1.19 eV below the conduction-band bottom. (+1/0) lies 4.62 eV above the valence-band top and 0.24 eV below the conduction-band bottom. No negative state was found to be stable in the gap.", "At a charge of +2, it has 5 O at 2.25 to 2.40 Å and 1 B at 2.80 Å, where Na had 5 O at 2.30 to 2.44 Å and 1 B at 2.72 Å. At a charge of +1, with one unpaired electron and 62% of the atoms' spin on one Pr, it has 5 O at 2.25 to 2.47 Å and 1 B at 2.86 Å, where Na had 5 O at 2.30 to 2.44 Å and 1 B at 2.72 Å. At a charge of 0, with two unpaired electrons and 47% of the atoms' spin on one Pr, it has 5 O at 2.44 to 2.71 Å and 1 B at 2.85 Å, where Na had 5 O at 2.30 to 2.44 Å and 1 B at 2.72 Å.", "Where a closed shell's last filled and first empty orbitals lay close in energy and were at least partly localised, our DFT code relaxed it in r²SCAN both without spin and as a triplet. For the charge of 0, where they lay 0.77 eV apart, the triplet was then relaxed in VASP too, and there it lies 0.19 eV lower than the closed shell, and so takes its place. Our DFT code then ran HSE06 on both spins, each held at its own structure in r²SCAN. The higher spin's energy is VASP's for the closed shell plus our DFT code's difference, and its atoms' spins are our DFT code's, by Hirshfeld's partition. In HSE06 the triplet at 0 is 0.08 eV lower than the closed shell, and takes its place. That is too near for HSE06 to settle the spin. No state with opposed spins and no net moment was sought.", "The 4f electrons of Pr are held in the core, so any band edge, level or trapping that they would bring is left out. No run was made at a negative charge, since the search stops where PBEsol shows no level of the defect's own for more electrons, so such a state isn't ruled out.", "Each charge's spin was chosen at a k-point that splits degenerate levels, and in PBEsol unless another came close there or a triplet was run as above, so a higher one may be the true one. Only the nearest neighbours are listed, so longer bonds may be left out.", "HSE06 often makes so wide a gap too narrow, by a few tenths of an eV or, in the widest, by over 2 eV, so levels may lie further from one edge or both than is given, and one just inside the true gap may be missed."]}, "run_times": {"this_property": ["Our DFT code, r²SCAN single point (14 atoms, 54 k-points): 8 s on 4 vCPUs (AMD EPYC).", "Our DFT code, HSE06 single point (14 atoms, 36 k-points): 22 s on 16 vCPUs (AMD EPYC).", "Our DFT code, r²SCAN single point with band energies (14 atoms, 108 k-points, bands at 4 k-points): 9 s on 4 vCPUs (AMD EPYC).", "Our DFT code, r²SCAN DFPT Γ-point phonons, permittivity and Born charges with their ground state (14 atoms, 54 k-points, further k-points of its own for the field's response): 25 s on 16 vCPUs (AMD EPYC).", "pydefect, finite-size charge corrections, 10 runs: 2 to 3 s each on 4 vCPUs (AMD EPYC), summing to 24 s.", "Our DFT code, r²SCAN relaxation of a supercell's atoms, to compare its spins, 2 runs (56 atoms, 1 k-point): 2.0 min (3 steps) and 7.3 min (spin-polarised, 5 steps) on 4 vCPUs (Intel Xeon).", "Our DFT code, HSE06 single point of a supercell, to compare its spins, 2 runs (56 atoms, 1 k-point): 2.9 min and 3.0 min (spin-polarised) on 4 vCPUs (Intel Xeon).", "Its runs, timed or not, include those on the perfect crystal, and the semilocal search for the defect's structures."]}}